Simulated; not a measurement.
{"formula": "ThAu2Hg", "space_group": "Fm-3m", "property": "Bader charges", "method": {"name": "r²SCAN, with Bader's analysis of the density", "program": "our DFT code", "known_error": "In our tests on over 100 crystals, our DFT code's and VASP's mean charges of an element differed by 0.01 e in the median, and by about 0.3 e at most, in perchlorates, where our DFT code's match a calculation with all the electrons."}, "notes": ["A Bader charge is not an oxidation state: in a salt it's usually smaller, and in an alloy it also counts how the atoms share the space.", "Our own script averages the atoms' charges, and gives any maximum of the density on a bond between two like atoms of a non-metal or metalloid to those atoms.", "Electrons between the atoms, as in an electride, count as an atom's unless the density has a maximum there.", "The values leave out spin–orbit coupling."], "values": {"mean_charges_e": {"Th": 2.01, "Au": -0.89, "Hg": -0.22}, "mean_basin_volumes_Å3": {"Th": 20.9, "Au": 23.6, "Hg": 22.2}}, "structure": {"cell": {"a": 7.12}, "sites": [["Th", "4a", 0, 0, 0], ["Au", "8c", 0.25, 0.25, 0.25], ["Hg", "4b", 0.5, 0.5, 0.5]], "relaxed_in": "r²SCAN", "starting_structure": "a calculated one from the Alexandria database"}, "ground_state": {"method": "r²SCAN", "program": "our DFT code", "energy_above_hull_meV_per_atom": 10, "magnetic_order": "none"}, "notes_on_the_results": {"notes": ["The remaining notes are on the crystal's structure and ground state.", "The crystal lies 10 meV per atom above another structure of this formula, one from our own calculations in space group Cmcm."]}, "run_times": {"this_property": ["Our DFT code, r²SCAN single point with Bader charges (4 atoms, 13×13×13 k-mesh): 15 s on 4 vCPUs (Intel Xeon)."]}}